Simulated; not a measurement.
{"reaction": "[SeO₂(OH)₂] + 2 H⁺ + 2 e⁻ ⇌ [SeO(OH)₂] + H₂O", "what": "Reduction of Se(VI) with only water's ligands, at a net charge of 0, to Se(IV), with a proton for each electron", "about": "An equilibrium in water at 25 °C and infinite dilution, of the sort that decides what wet etches, cleans and polishes dissolve and keep in solution. A complex here has one central atom, and is given in its lowest form found, with whatever number of bound waters that has. Ions and ligands are crossed to fill series, so many of these species would really precipitate, polymerise or react further, or form too slowly to be seen, and none of that is considered.", "series": ["Reduction of M(VI) with only water's ligands, at a net charge of 0, to M(IV), with a proton for each electron", "Reduction of Se(VI) with only water's ligands, at a net charge of q, to Se(IV), with a proton for each electron"], "method": {"solvent": "There are two models of the water, both inside a continuum. The fuller one gives each solute 12 explicit outer waters, beyond any that are bound to its centre. The other has no outer waters. The continuum has no hydrogen bonds, and hydrates small or highly charged ions too weakly, so without outer waters a reaction that neutralises charge is often too favourable by many powers of ten.", "structures": "The learned potential OrbMol-v2, with a cheap continuum and corrections from DFT, searched the number of bound waters, the donors, the protons' places, the shape and the conformation. The lowest forms were then relaxed in B3LYP-D4 by PySCF, in C-PCM water with SMD's radii, with def2-SVP on H to F, def2-TZVP on heavier atoms (less the main groups' f functions), and diffuse functions on N, chalcogens and halogens. They were ranked by their free energy in ωB97M-V, the main method, less 8 kJ/mol for each bound water, which is our estimate of its gain from outer waters. The lowest was given outer waters, as were any close second and any likely form with one or two more bound waters, which may last only among outer ones. The lowest of those was then taken, by that method and the potential's vibrations, or by DFT's own where those were in doubt. It's used in every method. The model with no outer waters uses the form from which that cluster was begun, which needn't be its own lowest. Except under its clusters, a species is described below as it is with no outer waters.", "outer_waters": "The learned potential searched about 250 arrangements of the outer waters on that form, and B3LYP-D4 relaxed the whole of the likeliest cluster in which the solute keeps its protons and ligands. Its vibrations are from one-sided differences of DFT's forces, less the potential's estimate of their anharmonic error. A solute X has the chemical potential of X(H₂O)₁₂, less that of (H₂O)₁₂ at a twelfth of the liquid's concentration. One minimum so stands for the liquid's many arrangements. Bound waters may come off as it relaxes, which leaves more than 12 outer ones, and those further ones are subtracted at water's own chemical potential. The solute's conformation isn't searched again among the waters, so it may keep an inner hydrogen bond that they would really open. A free ligand, or an ion with only water's ligands, usually has the mean of two or three independent searches. Any CCSD(T) value with outer waters is ωB97M-V's, plus what CCSD(T) changes in the reaction without them, in which each proton is for this counted as H₃O⁺ less H₂O. There is none if a species has another form among the waters.", "free_energies": "All methods share the terms for nuclear motion: a rigid rotor with B3LYP-D4's unscaled harmonic vibrations, from differences of its forces, with Grimme's free-rotor entropy for modes under about 100 cm⁻¹. Small imaginary wavenumbers, which waters' nearly free turns often give, count as real. The terms include the spin's multiplicity and the symmetry number, which for a complex and its clusters is that of its donors on the nearest ideal polyhedron, halved if it's chiral and its ligand isn't. A linear complex has the whole molecule's, if that is larger. Other forms, conformers and orbital degeneracy aren't counted. Solutes are at 1 mol/L, and water is the pure liquid.", "energies": "Final energies are single points by PySCF, in the def2-TZVPD basis with density fitting, in SMD's continuum of water at 25 °C, with SMD18's radii for Br and I and at least 2 Å for each metal. Elements past Kr have def2's scalar-relativistic core potentials, and there is no other relativity, no spin–orbit coupling and no counterpoise correction. The second continuum is C-PCM, with 1.2 times the van der Waals radii (1.32 Å for H, and at least 2.4 Å for metals) and no surface tensions. The values in a vacuum are on the same structures. There most ions with two or more negative charges don't bind their last electrons, which only the basis holds in. CCSD(T) is a composite estimate of its basis limit in a vacuum, with ωB97M-V's solvation energy added: Hartree–Fock in quadruple zeta, MP2's correlation extrapolated from triple and quadruple zeta (both by PySCF), and Psi4's DLPNO-CCSD(T) less its local MP2 in triple zeta, with its normal cut-offs, but for a tight one on pairs and looser ones on triples. The bases are jun-cc-pV(n+d)Z for H, B to F and Al to Cl, cc-pwCVnZ for the d block, and aug-cc-pwCVnZ less its highest diffuse shell for the heavier p block, with core potentials from Cu on. The d block's outer cores and the heavier p block's d shells are correlated, and other cores are frozen. On 14 small reactions of ours, the local approximation was 0.014 eV (0.6% of their mean size) from canonical CCSD(T) on average, and at most 0.04 eV (3%), and bound every complex a little too weakly. ωB97M-V was repeated in def2-QZVPPD, as a check of the basis. Psi4 repeated ωB97M-V as a second code, with PCMSolver's IEF-PCM on the same spheres, in the median of five tilings. It began from PySCF's orbitals in a small basis, and took from PySCF SMD's surface tensions and any core potentials' integrals.", "water": "With outer waters, a water molecule's chemical potential is the step from (H₂O)₁₂ to (H₂O)₁₃, by the means of about 16 searches of each. Without them, it's that of one molecule in the continuum, at 55.34 mol/L.", "electrons": "The electron is at the standard hydrogen electrode, with H₂ gas at 1 bar calculated in the same method.", "properties": "Charges, spins and Wiberg's bond orders are of ωB97M-V's orbitals in SMD, in intrinsic atomic orbitals that are built on the free atoms' Hartree–Fock orbitals. The frontier levels are that calculation's too, where the lowest empty one is often a diffuse state, and the dipole is about the centre of mass.", "tests": "Of 464 species that were searched again with twice the starts, 13 came out over 14 kJ/mol lower with outer waters, which is 2.5 powers of ten in a constant, and 13 as much higher. The largest fall was 25 kJ/mol. Of 925 searches of outer waters on ions that had several, 1 ended over 25 kJ/mol above their middle one, or the lower of two. Such a stray is left out, but wouldn't be noticed in a complex with a ligand, which nearly always has only one. In 189 reactions with no outer waters, ωB97M-V/def2-QZVPPD was 2.9 kJ/mol from the main method on average (4.2% of their free energies' mean size). In 189 reactions with no outer waters, ωB97M-V by Psi4 was 0.9 kJ/mol from the main method on average (1.3% of their free energies' mean size).", "runs": "The runs below include those on rival forms, whose warnings needn't apply to the forms that are used."}, "doubts": ["Some of these results are doubtful; see the notes after them."], "results": [{"model": "with 12 outer waters", "equation": "[SeO₂(OH)₂] + 2 H⁺ + 2 e⁻ ⇌ [SeO(OH)₂] + H₂O", "known_error": "Against 76 potentials that were measured, or follow from measured constants, ωB97M-V's values with 12 outer waters were 0.20 V off on average (34% of their mean size), with a mean error of +0.12. The other methods' average misses were: PBE0-D3(BJ) 0.19, r²SCAN-D4 0.31, CCSD(T) 0.08 (on 12). Between like-charged cases that differ only in the ion or the ligand, the 104 changes were off by 35% of their measured mean size, and 96% of the 83 of 0.2 V or more had the right sign. Within one oxidation state, the 46 changes were off by 14% of their measured mean size, and 100% of the 35 of 0.2 V or more had the right sign. The check of ωB97M-V, whose marks were 0.3 V, 50% and 85%, was passed. For the 4 with this case's charges, the mean error was +0.08. For the 2 with this ion, the mean error was −0.12. For the 47 with only water's ligands, the mean error was +0.14, with a standard deviation of 0.27.", "scatter": "Independent searches of one solute's outer waters scatter by about 6 kJ/mol, which here is a standard deviation of about 0.03 in the value.", "standard potential against the hydrogen electrode, in V": {"ωB97M-V": 1.08, "PBE0-D3(BJ)": 1.03, "r²SCAN-D4": 0.96, "CCSD(T)": 1.15}, "agreement": "The 4 methods agree in sign, and span 0.19, or 18% of ωB97M-V's value. They share the structures and the model of the water, whose errors aren't in that spread."}, {"model": "with no outer waters", "equation": "[SeO₂(OH)₂] + 2 H⁺ + 2 e⁻ ⇌ [SeO(OH)₂] + H₂O", "known_error": "Against 76 potentials that were measured, or follow from measured constants, ωB97M-V's values with no outer waters were 0.47 V off on average (83% of their mean size), with a mean error of +0.43. The other methods' average misses were: PBE0-D3(BJ) 0.36, r²SCAN-D4 0.27, LC-ωPBE-D3(BJ) 0.44, CCSD(T) 0.29 (on 12). Between like-charged cases that differ only in the ion or the ligand, the 104 changes were off by 29% of their measured mean size, and 99% of the 83 of 0.2 V or more had the right sign. Within one oxidation state, the 46 changes were off by 18% of their measured mean size, and 100% of the 35 of 0.2 V or more had the right sign. The check of ωB97M-V, whose marks were 0.3 V, 50% and 85%, was missed. For the 4 with this case's charges, the mean error was +0.25. For the 2 with this ion, the mean error was −0.16. For the 47 with only water's ligands, the mean error was +0.43, with a standard deviation of 0.37.", "standard potential against the hydrogen electrode, in V": {"ωB97M-V": 1.24, "PBE0-D3(BJ)": 1.2, "r²SCAN-D4": 1.12, "LC-ωPBE-D3(BJ)": 1.19, "CCSD(T)": 1.31}, "agreement": "The 5 methods agree in sign, and span 0.19, or 15% of ωB97M-V's value. They share the structures and the model of the water, whose errors aren't in that spread.", "in_another_continuum": {"ωB97M-V in C-PCM": 1.23}, "repeats": {"ωB97M-V": 1.242, "ωB97M-V/def2-QZVPPD": 1.257, "ωB97M-V by Psi4": 1.243}}], "change_per_unit_of_pH_V": -0.059, "free_energy's_parts_kJ_per_mol, with H₂ as the reductant": {"ωB97M-V energy in a vacuum": -243.6, "ωB97M-V SMD solvation": -18.1, "B3LYP-D4 nuclear motion, with spin and symmetry": 22.0, "total with no outer waters": -239.7, "ωB97M-V change to the model with outer waters": 32.1, "total with 12 outer waters": -207.6}, "species": [{"species": "[SeO₂(OH)₂]", "spin": "singlet", "coordination_number": 4, "shape": "tetrahedral", "bonds_to_the_centre": [{"donor": "O", "B3LYP-D4_lengths_Å": [1.606, 1.613], "ωB97M-V_bond_orders": [1.18, 1.17]}, {"donor": "OH", "B3LYP-D4_lengths_Å": [1.748, 1.75], "ωB97M-V_bond_orders": [0.74, 0.73]}], "ωB97M-V_charges_e": {"Se": 2.54, "OH, on average": -0.33, "O, on average": -0.94}, "most_positive_proton": {"on": "O", "ωB97M-V_charge_e": 0.449, "B3LYP-D4_bond_length_Å": 0.981}, "ωB97M-V_levels_eV": {"highest filled": -11.801, "lowest empty": 0.148}, "ωB97M-V_dipole_D": 6.84, "ωB97M-V_SMD_solvation_energy_kJ_per_mol": -98.6, "CCSD_T1_diagnostic": 0.0173, "B3LYP-D4_zero_point_energy_kJ_per_mol": 88.1, "symmetry_number": 2, "searched": {"relaxations by the learned potential": 264, "constitutions ranked by DFT": 7, "forms that DFT began to relax": 4}, "B3LYP-D4_harmonic_wavenumbers_cm⁻¹": "201 233 276 301 318 325 332 653 660 904 960 1113 1143 3649 3656", "B3LYP-D4_atoms_Å": "Se 0.000 0.000 0.000; O -0.452 1.481 0.812; O -0.111 -1.205 1.264; O 1.575 0.146 -0.277; O -1.054 -0.328 -1.176; H -1.429 1.529 0.882; H -1.048 -1.459 1.403", "its_clusters_with_outer_waters": [{"hydrogen_bonds_given_to_the_outer_waters": 2, "hydrogen_bonds_taken_from_them": 3, "ωB97M-V_charge_on_them_e": 0.28, "B3LYP-D4_bonds_to_the_centre_Å": {"O": [1.622, 1.628], "OH": [1.707, 1.715]}, "ωB97M-V_chemical_potential_less_that_with_no_outer_waters_kJ_per_mol": -17.7}], "the_first_cluster's_B3LYP-D4_atoms_Å": "Se 0.000 0.000 0.000; O -1.519 0.705 -0.336; O -0.245 -0.997 1.374; O 0.999 1.194 0.456; O 0.500 -0.903 -1.258; H -2.317 -0.039 -0.470; H -0.988 -1.787 1.188; O 1.931 -3.928 -0.334; H 2.226 -3.457 0.487; H 2.525 -4.689 -0.415; O -0.964 -2.787 -2.732; H -0.496 -2.066 -2.259; H -0.967 -3.516 -2.075; O -5.838 -1.810 2.747; H -5.016 -2.337 2.912; H -5.991 -1.317 3.568; O -3.586 -3.337 3.103; H -2.961 -3.148 2.366; H -3.098 -3.111 3.910; O -3.434 -1.768 -3.115; H -2.546 -2.212 -3.042; H -4.068 -2.483 -3.278; O -5.589 -0.203 0.565; H -5.682 -0.749 1.389; H -5.544 0.716 0.871; O -1.952 -2.712 0.945; H -2.550 -2.207 0.336; H -1.535 -3.443 0.405; O -0.684 -4.514 -0.550; H 0.294 -4.371 -0.421; H -0.840 -5.464 -0.443; O 2.901 0.050 2.295; H 2.242 0.042 3.024; H 2.404 0.475 1.567; O -3.320 -0.956 -0.585; H -4.187 -0.649 -0.187; H -3.475 -1.229 -1.535; O 2.792 -2.691 1.941; H 2.843 -1.704 2.006; H 2.232 -2.955 2.686; O 0.624 -0.134 3.938; H 0.204 -0.458 3.116; H 0.620 -0.896 4.537"}, {"species": "[SeO(OH)₂]", "spin": "singlet", "coordination_number": 3, "shape": "trigonal pyramidal", "bonds_to_the_centre": [{"donor": "O", "B3LYP-D4_lengths_Å": [1.632], "ωB97M-V_bond_orders": [1.25]}, {"donor": "OH", "B3LYP-D4_lengths_Å": [1.802, 1.809], "ωB97M-V_bond_orders": [0.78, 0.76]}], "ωB97M-V_charges_e": {"Se": 1.79, "O": -1.0, "OH, on average": -0.4}, "most_positive_proton": {"on": "O", "ωB97M-V_charge_e": 0.423, "B3LYP-D4_bond_length_Å": 0.977}, "ωB97M-V_levels_eV": {"highest filled": -10.622, "lowest empty": 0.852}, "ωB97M-V_dipole_D": 5.19, "ωB97M-V_SMD_solvation_energy_kJ_per_mol": -85.9, "CCSD_T1_diagnostic": 0.0188, "B3LYP-D4_zero_point_energy_kJ_per_mol": 77.9, "symmetry_number": 1, "searched": {"relaxations by the learned potential": 264, "constitutions ranked by DFT": 9, "forms that DFT began to relax": 9}, "B3LYP-D4_harmonic_wavenumbers_cm⁻¹": "225 260 281 335 350 554 593 903 1057 1084 3677 3699", "B3LYP-D4_atoms_Å": "Se 0.000 0.000 0.000; O 0.150 0.496 -1.548; O -1.530 -0.949 -0.178; O 1.141 -1.388 0.138; H -1.838 -1.220 0.709; H 1.151 -1.887 -0.703", "its_clusters_with_outer_waters": [{"hydrogen_bonds_given_to_the_outer_waters": 2, "hydrogen_bonds_taken_from_them": 3, "ωB97M-V_charge_on_them_e": 0.1, "B3LYP-D4_bonds_to_the_centre_Å": {"O": [1.652], "OH": [1.777, 1.783]}, "ωB97M-V_chemical_potential_less_that_with_no_outer_waters_kJ_per_mol": 6.6}, {"hydrogen_bonds_given_to_the_outer_waters": 2, "hydrogen_bonds_taken_from_them": 3, "ωB97M-V_charge_on_them_e": 0.05, "B3LYP-D4_bonds_to_the_centre_Å": {"O": [1.647], "OH": [1.777, 1.787]}, "ωB97M-V_chemical_potential_less_that_with_no_outer_waters_kJ_per_mol": 5.8}, {"hydrogen_bonds_given_to_the_outer_waters": 2, "hydrogen_bonds_taken_from_them": 3, "ωB97M-V_charge_on_them_e": 0.07, "B3LYP-D4_bonds_to_the_centre_Å": {"O": [1.648], "OH": [1.779, 1.783]}, "ωB97M-V_chemical_potential_less_that_with_no_outer_waters_kJ_per_mol": 3.6}], "the_first_cluster's_B3LYP-D4_atoms_Å": "Se 0.000 0.000 0.000; O -1.257 0.000 -1.073; O -0.674 -1.106 1.225; O 1.189 -1.104 -0.725; H -0.358 -0.836 2.161; H 0.808 -2.054 -0.878; O 0.062 -0.408 3.606; H 0.311 -1.277 4.013; H 0.910 0.077 3.463; O 0.316 -3.504 -1.076; H 0.793 -4.044 -0.393; H -0.608 -3.482 -0.728; O -1.148 -5.317 2.148; H -1.210 -5.093 3.090; H -1.547 -6.199 2.077; O 0.811 -2.872 4.512; H 1.533 -3.067 3.864; H 0.108 -3.507 4.304; O 3.238 -1.038 1.275; H 2.920 -0.271 1.806; H 2.609 -1.101 0.528; O 1.400 -4.984 0.954; H 0.557 -5.152 1.427; H 1.918 -4.403 1.558; O -3.242 1.232 0.503; H -2.642 0.771 -0.126; H -3.916 0.575 0.732; O -2.083 -3.349 0.340; H -1.703 -2.527 0.717; H -1.849 -4.044 0.992; O -1.595 1.857 2.669; H -1.249 1.032 3.056; H -2.181 1.580 1.925; O 2.284 1.027 2.872; H 1.804 1.806 2.485; H 2.893 1.390 3.533; O 0.740 2.992 1.816; H -0.144 2.640 2.098; H 0.822 3.853 2.251; O 2.785 -3.293 2.661; H 2.993 -2.448 2.171; H 3.633 -3.624 2.993"}], "notes_on_the_results": {"doubts": ["[SeO₂(OH)₂]: In a cluster with outer waters: It has an imaginary wavenumber of 200i cm⁻¹, which was counted as real, so it may not be a minimum.", "[SeO₂(OH)₂]: Other clusters with outer waters were dropped as DFT relaxed them (in 13 attempts, a hydroxide or hydronium ion split off), so any that lasted may be untypical."]}, "run_times": ["a search by a learned potential (OrbMol-v2, with a cheap continuum), with single points by B3LYP-D4 in C-PCM water in PySCF, 3 runs (3 to 10 atoms): 18 to 73 s each on 8 vCPUs (AMD EPYC).", "relaxation of the likeliest forms by B3LYP-D4 in C-PCM water, in PySCF, 4 runs (3 to 9 atoms): 17 to 138 s each on 4 vCPUs (AMD EPYC, Intel Xeon).", "a search by a learned potential (OrbMol-v2, with a cheap continuum), with single points and forces by B3LYP-D4 in C-PCM water in PySCF, 2 runs (9 to 10 atoms): 63 to 69 s each on 8 vCPUs (AMD EPYC).", "vibrations by B3LYP-D4 in C-PCM water, in PySCF, 4 runs (2 to 7 atoms): 5 to 70 s each on 4 vCPUs (AMD EPYC, Intel Xeon).", "def2-TZVPD single points in PySCF, in four functionals in SMD water, and in ωB97M-V also in C-PCM and a vacuum, 10 runs (2 to 7 atoms): 5 to 102 s each on 4 vCPUs (AMD EPYC).", "a search of outer waters by a learned potential (OrbMol-v2, with a cheap continuum), 6 runs (42 to 43 atoms): 672 to 877 s each on 32 vCPUs (AMD EPYC).", "relaxation with outer waters by B3LYP-D4 in C-PCM water, in PySCF, 6 runs (42 to 43 atoms): 344 to 2,854 s each on 16 vCPUs (AMD EPYC, Intel Xeon).", "vibrations with outer waters by B3LYP-D4 in C-PCM water, in PySCF, 4 runs (42 to 43 atoms): 1,223 to 1,879 s each on 32 vCPUs (AMD EPYC, Intel Xeon).", "def2-TZVPD single points in PySCF, in three functionals in SMD water, 4 runs (42 to 43 atoms): 491 to 573 s each on 16 vCPUs (AMD EPYC, Intel Xeon).", "a search for forms with more bound waters by a learned potential (OrbMol-v2, with a cheap continuum), with single points by B3LYP-D4 in C-PCM water in PySCF (9 atoms): 26 s on 8 vCPUs (AMD EPYC).", "relaxation by B3LYP-D4 in C-PCM water, in PySCF (2 atoms): 17 s on 4 vCPUs (AMD EPYC).", "ωB97M-V/def2-QZVPPD single point in SMD water, in PySCF, 4 runs (2 to 7 atoms): 5 to 39 s each on 4 vCPUs (AMD EPYC, Intel Xeon)."]}